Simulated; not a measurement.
{"formula": "SrCu2(TeO3)2Cl2", "space_group": "P2_1", "property": "Bader charges", "method": {"name": "r²SCAN+U (U = 3 eV on Cu), with Bader's analysis of the density", "program": "our DFT code", "known_error": "In our tests on over 100 crystals, our DFT code's and VASP's mean charges of an element differed by 0.01 e in the median, and by about 0.3 e at most, in perchlorates, where our DFT code's match a calculation with all the electrons."}, "notes": ["Sites are numbered by element in the order of the structure's list, and are given only where an element's atoms differ by 0.05 e or more.", "A Bader charge is not an oxidation state: in a salt it's usually smaller, and in an alloy it also counts how the atoms share the space.", "Our own script averages the atoms' charges, and gives any maximum of the density on a bond between two like atoms of a non-metal or metalloid to those atoms.", "The values leave out spin–orbit coupling.", "The remaining notes are on the crystal's structure and ground state.", "In our tests on ten oxides and oxychlorides of divalent Cu, the gap in r²SCAN with a U missed measured ones by 0.4 eV on average, and was from 1.0 too narrow to 0.4 too wide.", "r²SCAN+U can choose the wrong magnetic order, or give one to a crystal that really has none."], "values": {"mean_charges_e": {"Sr": 1.69, "Cu": 1.2, "Te": 2.35, "Cl": -0.72, "O": -1.22}, "charges_of_unlike_sites_e": {"Cl1": -0.78, "Cl2": -0.67, "O1": -1.21, "O2": -1.24, "O3": -1.21, "O4": -1.24, "O5": -1.19, "O6": -1.24}, "mean_basin_volumes_Å3": {"Sr": 17.6, "Cu": 10.8, "Te": 18.2, "Cl": 28.0, "O": 14.2}}, "structure": {"cell": {"a": 7.235, "b": 7.301, "c": 8.277, "beta": 96.76}, "sites": [["Sr", "2a", 0.126, 0, 0.0626], ["Cu", "2a", 0.318, 0.9883, 0.585], ["Cu", "2a", 0.3604, 0.5044, 0.0879], ["Te", "2a", 0.1306, 0.639, 0.3845], ["Te", "2a", 0.3532, 0.3652, 0.7678], ["Cl", "2a", 0.1018, 0.7539, 0.7674], ["Cl", "2a", 0.4477, 0.2699, 0.3759], ["O", "2a", 0.1281, 0.1748, 0.6236], ["O", "2a", 0.1417, 0.6235, 0.1581], ["O", "2a", 0.1922, 0.889, 0.386], ["O", "2a", 0.2018, 0.3385, 0.9405], ["O", "2a", 0.46, 0.1266, 0.7573], ["O", "2a", 0.4613, 0.9434, 0.0635]], "relaxed_in": "r²SCAN+U (U = 3 eV on Cu)", "starting_structure": "a calculated one from the Materials Project"}, "ground_state": {"method": "r²SCAN+U", "program": "our DFT code", "energy_above_hull_meV_per_atom": 0, "magnetic_order": "ferrimagnetic"}, "notes_on_the_results": {"notes": ["The remaining notes are on the crystal's structure and ground state.", "Its opposed Cu moments are equal, as in an antiferromagnet, and it counts as ferrimagnetic only because no symmetry relates their sites."]}, "run_times": {"this_property": ["Our DFT code, r²SCAN+U single point with Bader charges (26 atoms, 96 k-points, spin-polarised): 1.8 min on 16 vCPUs (AMD EPYC)."]}}